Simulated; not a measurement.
{"formula": "Fe2TiO4", "space_group": "Imma", "property": "relaxed structure and ground state", "method": {"name": "vdW-DF2", "program": "VASP 6.6.1", "in_general": "The crystal is relaxed with density functional theory in VASP, a plane-wave PAW code, using vdW-DF2, a nonlocal van der Waals functional, with spin. DFT starts from a learned potential's guess (PET-MAD or PET-OMat) where that lies near the starting structure, and from the starting structure too where the guess goes far. A few collinear magnetic orders are tried wherever a moment survives, and the relaxation keeps the starting symmetry unless such an order lowers it. All this is at 0 K, for perfectly ordered crystals, without zero-point energy, spin–orbit coupling or a Hubbard U. VASP gives the energies, forces and stresses, and our own optimiser moves the atoms and the cell, with the stress corrected for the finite cutoff.", "caveats": ["This functional's exchange is a GGA's, which makes a magnetic insulator's gap far too narrow, or closes it. In our test rev-vdW-DF2 gave NiCl₂ 1.0 eV, where HSE06 gave 4.2.", "The ground state's runs didn't search the filling of the open d or f shell, so a state of lower energy, perhaps with a gap, may have been missed.", "The real crystal is a cubic inverse spinel, with Ti and Fe mixed on the octahedral sites. This is an ordered model of it, in Imma, whose a and b axes lie at 45° to the cube's."]}, "notes": ["This functional's exchange is a GGA's, which makes a magnetic insulator's gap far too narrow, or closes it. In our test rev-vdW-DF2 gave NiCl₂ 1.0 eV, where HSE06 gave 4.2."], "values": {"volume_Å3_per_atom": 11.48, "density_g_per_cm3": 4.62, "formation_energy_eV_per_atom": -2.148, "band_gap_eV": 0.0, "magnetic_order": "ferrimagnetic", "net_spin_moment_μB_per_formula_unit": 0.01, "largest_atomic_spin_moment_μB": 3.25}, "structure": {"cell": {"a": 6.008, "b": 6.102, "c": 8.766}, "sites": [["Fe", "4c", 0.25, 0.25, 0.25], ["Fe", "4e", 0, 0.25, 0.6357], ["Ti", "4a", 0, 0, 0], ["O", "8h", 0, 0.0098, 0.2308], ["O", "8i", 0.2293, 0.25, 0.0019]], "relaxed_in": "vdW-DF2", "starting_structure": "a guess, made by putting its elements into the structure of NiFe2O4 from the Materials Project", "before_relaxation": {"space_group": "Imma", "cell": {"a": 6.054, "b": 6.057, "c": 8.507}, "sites": [["Fe", "4c", 0.25, 0.25, 0.25], ["Fe", "4e", 0, 0.25, 0.6225], ["Ti", "4a", 0, 0, 0], ["O", "8h", 0, 0.0135, 0.2477], ["O", "8i", 0.2404, 0.25, 0.0084]]}}, "notes_on_the_results": {"notes": ["Relaxed Fe₂TiO₄: space group Imma, 14 atoms in the primitive cell, 11.48 Å³ per atom, 4.62 g/cm³", "Neighbours: Fe1 has 6 O (4 at 2.11 and 2 at 2.18 Å) [FeO₆ octahedron, angles 83 to 97°]. Fe2 has 4 O (2 at 1.97 and 2 at 2.02 Å) [FeO₄ tetrahedron]. Ti has 6 O (2 at 2.02 and 4 at 2.06 Å) [TiO₆ octahedron, angles 84 to 96°]. O1 has 3 Fe (1 at 1.97 and 2 at 2.11 Å) and 1 Ti at 2.02 Å. O2 has 2 Fe at 2.02 and 2.18 Å and 2 Ti at 2.06 Å. The shortest Fe–Fe distance is 3.00 Å, Ti–Ti 3.05 Å and Fe–Ti 3.06 Å.", "DFT ends in this structure both from the starting structure and from a learned potential's guess.", "Formation energy: −2.148 eV per atom, from ferromagnetic bcc Fe (space group Im-3m), hcp Ti (space group P6_3/mmc) and O₂ molecules.", "Magnetism: ferrimagnetic, with a net moment of 0.01 μB per formula unit (μ₀M = 0.001 T). Spins are parallel out to 3.00 Å, and opposed in all of the Fe1–Fe2 pairs at 3.55 Å and in none of the Fe2–Fe2 pairs at 3.61 Å. The moments within atomic spheres, whose radii are about 0.4 of each atom's shortest bond and so grow with it, are Fe1 −3.25, Fe2 3.13, Ti −0.04 μB.", "This is the lowest state found from 14 collinear starts. On the structure relaxed from parallel spins, rougher runs with fewer k-points give the states these energies in meV per Fe, by the share of pairs that are opposed: this order (none of Fe1–Fe1 at 3.03 Å, all of Fe1–Fe2 at 3.56 Å and all at 3.71 Å), −50; none of Fe1–Fe1 at 3.03 Å, all of Fe1–Fe2 at 3.56 Å and none at 3.71 Å, −41; none of Fe1–Fe1 at 3.03 Å, half of Fe1–Fe2 at 3.56 Å and all at 3.71 Å, −40; all of Fe1–Fe1 at 3.03 Å, half of Fe1–Fe2 at 3.56 Å and half at 3.71 Å, −28; parallel, 0. With each relaxed and with the full k-points, this state lies 63 meV per Fe below parallel spins. The list leaves out further states, from −37 up.", "Band gap (vdW-DF2): none, so it is a metal. The density of states at the Fermi level, averaged over about 0.1 eV, is 1.08 per eV per atom. Its spin polarisation is 23%, in favour of the spin of the negative moments."]}, "run_times": {"this_calculation": ["The learned potential PET-OMat, first guess at the structure, which DFT may not use (14 atoms): 14 s on 4 vCPUs (AMD EPYC).", "VASP, vdW-DF2 single point, 12 runs (14 atoms): from 73 s (72 k-points, light settings) to 27 min (72 k-points, spin-polarised, light settings) on 16 vCPUs, summing to 69 min.", "VASP, vdW-DF2 single point, 8 runs (28 atoms, spin-polarised, light settings): from 5.1 min (36 k-points) to 40 min (54 k-points) on 32 vCPUs, summing to 2.0 h.", "The learned potential PET-OMat, finite-difference Hessian to precondition DFT's relaxation, 4 runs: from 8 s to 10 s (both of those: 14 atoms) on 4 vCPUs (AMD EPYC), summing to 36 s.", "VASP, vdW-DF2 relaxation, 3 runs (14 atoms, spin-polarised): from 26 min (5×5×5 k-mesh, 4 steps) to 30 min (48 k-points, 7 steps) on 16 vCPUs (AMD EPYC), summing to 85 min.", "VASP, vdW-DF2 relaxation (28 atoms, 72 k-points, spin-polarised, 5 steps): 68 min on 32 vCPUs (AMD EPYC).", "VASP, vdW-DF2 single point with band energies (14 atoms, 300 k-points, bands at 153 k-points, spin-polarised): 23 min on 16 vCPUs (AMD EPYC).", "Together these used 148 vCPU-hours."]}}